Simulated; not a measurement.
{"formula": "LaPtCuIn2", "space_group": "P4/nmm", "property": "plasma frequency and Fermi velocity", "method": {"name": "r²SCAN", "program": "The DFT code and BoltzTraP2 26.3.1", "known_error": "In our tests on 28 metals, its plasma frequencies missed the measured ones by 13% in the median and were mostly too high, most of all in the magnets Fe and FeSn, at 1.7 and 2.6 times the measured."}, "notes": ["BoltzTraP2 interpolated the bands from 594 irreducible k-points. The sums over the Fermi surface are at 300 K, without spin–orbit coupling. The plasma frequency is Drude's, unscreened. All electrons are taken to have one mean free path λ, which isn't calculated. Correlations that make electrons heavier are left out."], "structure": {"origin_choice": 2, "cell": {"a": 4.524, "c": 10.874}, "sites": [["La", "2c", 0.25, 0.25, 0.2455], ["Pt", "2c", 0.25, 0.25, 0.6411], ["Cu", "2a", 0.75, 0.25, 0], ["In", "2b", 0.75, 0.25, 0.5], ["In", "2c", 0.25, 0.25, 0.8844]], "relaxed_in": "r²SCAN", "starting_structure": "a calculated one from the Open Quantum Materials Database"}, "values": {"plasma_frequency_eV": 4.65, "rms_fermi_velocity_1e5_m_per_s": 5.16, "resistivity_times_mean_free_path_1e-16_ohm_m2": 12.7, "lowest_plasma_frequency_eV": 3.45, "highest_plasma_frequency_eV": 5.15, "resistivity_times_mean_free_path_along_best_axis_1e-16_ohm_m2": 10.3, "resistivity_times_mean_free_path_along_worst_axis_1e-16_ohm_m2": 23.4}, "ground_state": {"method": "r²SCAN", "program": "dft", "energy_above_hull_meV_per_atom": 73, "magnetic_order": "none"}, "notes_on_the_results": {"notes": ["The plasma frequency is 5.15 eV in the ab plane and 3.45 along c, with a root mean square of 4.65. On their own k-mesh, these sums have 0.69 states per eV and atom at the Fermi level.", "The resistivity times λ is 10.3 × 10⁻¹⁶ Ω m² in the ab plane and 23.4 along c, with a harmonic mean of 12.7."]}, "run_times": {"this_property": ["r²SCAN single point with band energies (10 atoms, 196 k-points, bands at 42 k-points): 26 s on 4 vCPUs (Intel Xeon).", "r²SCAN single point with band energies, 6 runs (10 atoms, 196 k-points): from 11 s (bands at 105 k-points) to 35 s (bands at 594 k-points) on 16 vCPUs (Intel Xeon), summing to 2.4 min.", "BoltzTraP2, band interpolation and Boltzmann transport, 4 runs (10 atoms, 8 bands): from 5 s (42 irreducible k-points) to 8 s (594 irreducible k-points) on 4 vCPUs (AMD EPYC), summing to 23 s.", "Together these used 42 vCPU-minutes."]}}